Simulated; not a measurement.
{"step": "CHC* → CH* + C*", "covered_by": "I*, 4 in the cell, or 4.0 a nm²", "face": "Rh(111)", "about": "Part of a network of reactions for the thermal atomic layer deposition of Rh on itself. The slab was cut from the crystal at rev-vdW-DF2's lattice (a = 3.811 Å), and is 6.6 Å thick, with its lowest 50% of atoms held. In rev-vdW-DF2's tests of this slab with Cl, CO and an adatom, a finer k-mesh than the energies' moved an energy of adsorption by up to 0.01 eV (0.6%), a wider cell (where the site was the same) by 0.04 eV (2.1%), and more held layers by 0.06 eV (3.0%), where the percentages are of those energies' mean size. The clean slab has no moment in rev-vdW-DF2, but r²SCAN+rVV10 has a magnetic state that is 3 meV an atom lower, which isn't used.", "method": "Plane-wave PAW DFT in our DFT code. rev-vdW-DF2 made the structures and vibrations, from starts that learned potentials proposed, and r²SCAN+rVV10, optB88-vdW and RPBE are single points on those structures. optB88-vdW is close kin to rev-vdW-DF2, so their agreement shows little. RPBE has no dispersion, so it binds large fragments too weakly, to the slab and to each other. A star marks what is adsorbed. Energies are electronic, with no zero-point energy unless they say so. PET-MAD ran with D3 dispersion. The slab is Rh64, with its lowest 32 atoms held, in a cell of 1.01 nm² by 22.5 Å, with a dipole correction. Its k-mesh is 2×2 shifted for structures and 3×3 shifted for energies, which are extrapolated from a Gaussian smearing of 0.2 eV. Each energy had a search for lower electronic states. rev-vdW-DF2's also tested for a magnet, and the other methods have spin only where it found one. In a bond or a structure the slab's atoms are marked (s) and the layer's (l), and z is from the slab's highest atom under the layer alone. Atoms count as bonded within 1.22 times the sum of their covalent radii plus 0.1 Å, and hollows of different stacking aren't told apart. Wavenumbers are with the slab held still, so by the reduced mass the stretch of a bond to one of its atoms is too low, by up to about half where that atom is much the lighter. The layer is held still too, so the stretch of a heavy atom's bond to one of its light atoms can be several times too low. The layer's copies are spectators, and whatever the equation names is added to them. Every structure has that same count, which stay whole on the slab but are arranged anew, and its energy is taken against the layer alone, as its own search arranged it, which needn't be the lowest way. What is added can squeeze the spectators into the rest of a small cell, which can cost more than on a wide face at this coverage. Only a metal atom that is added, bare or in a complex, may bond to spectators, and not if one of its ligands is their like. Any other bond to one counts as another species, and so as another step. Whether such a layer would form, or last at a process's temperature, isn't tested here. Each reactant and product is at its lowest found, in a cell of its own with the whole layer.", "the_layer_alone_in_rev-vdW-DF2": {"copies_by_their_bonds": {"I to 3 Rh": 4}}, "search": "The learned potential PET-MAD began 18 scans and 40 guesses with the bonds half made, tried tops in 112 further arrangements of the spectators, and refined the lowest. DFT tried 3 of its lowest paths, and a lower one may exist. Moves between sites, of the spectators too, are taken to be faster than the step.", "known_errors": ["Against 15 barriers of small molecules on Ru, Rh, Ir and NiAl, derived from measurements (three are those of functionals that match molecular beams, one of them RPBE), the mean absolute error was 0.41 eV (46% of the mean size) in rev-vdW-DF2, 0.50 (55%) in r²SCAN+rVV10, 0.35 (39%) in optB88-vdW and 0.16 (18%) in RPBE. On average rev-vdW-DF2 put the 7 from the gas 0.56 eV (77%) too low, the 5 splittings on the surface 0.29 eV (31%) too low and the 3 recombinations 0.28 eV (22%) too high. In rev-vdW-DF2, 29 differences between them of over 0.2 eV (0.87 on average) were 58% off, and 86% had the right sign. So rev-vdW-DF2 missed our pass mark (0.2 eV and 25%, with differences under 50% off and 85% right in sign). RPBE met it. Trends between faces are barely tested. No measured case had a halogen, a precursor or a large ligand, or was on Mo or a silicide.", "That check is of clean faces. Among spectators only two values were checked, water's binding among O on Ru and CO's barrier to burning among O on Rh (with 0.44 of a layer, against the measured 0.5), and the mean absolute error was 0.18 eV (20% of the mean size) in rev-vdW-DF2, 0.33 (37%) in r²SCAN+rVV10, 0.18 (21%) in optB88-vdW and 0.27 (30%) in RPBE. These are too few for a pass.", "A lower arrangement may exist. A fragment that is no step's reactant has seldom had such a start.", "Of 161 random states and tops on covered faces, a search twice as long from another seed found one lower by over 0.1 eV for 29 (18%), by 1.12 eV at most, and only a higher one for 25. It found one for 1 of the 2 that had none.", "In 14 random cases with no spin in the narrower cells, VASP's r²SCAN+rVV10 gave the saddles' heights over their two ends within 0.008 eV of this program's on average (1.0% of their mean size), and 0.04 eV at worst."], "outcome": "The top is a saddle that was converged on DFT's forces, with a negative curvature along its mode. DFT relaxations from its two sides gave the structures before and after it. Those could stop at 0.05 eV/Å, so either may be a shelf and no true minimum.", "top_above_the_reactants_eV": {"covered": {"rev-vdW-DF2": 0.77, "r²SCAN+rVV10": 0.76, "optB88-vdW": 0.83, "RPBE": 0.8, "range": "0.07 eV, 9% of their mean size (0.07 eV without RPBE)"}, "clean": {"rev-vdW-DF2": 0.87, "r²SCAN+rVV10": 0.85, "optB88-vdW": 0.86, "RPBE": 0.87}}, "top_above_the_products_eV": {"covered": {"rev-vdW-DF2": 1.17, "r²SCAN+rVV10": 1.28, "optB88-vdW": 1.19, "RPBE": 1.14, "range": "0.14 eV, 12% of their mean size (0.11 eV without RPBE)"}, "clean": {"rev-vdW-DF2": 1.33, "r²SCAN+rVV10": 1.42, "optB88-vdW": 1.31, "RPBE": 1.3}}, "reaction_energy_eV": {"covered": {"rev-vdW-DF2": -0.4, "r²SCAN+rVV10": -0.51, "optB88-vdW": -0.36, "RPBE": -0.34, "range": "0.17 eV, 42% of their mean size (0.15 eV without RPBE)", "signs": "agree"}, "clean": {"rev-vdW-DF2": -0.45, "r²SCAN+rVV10": -0.57, "optB88-vdW": -0.45, "RPBE": -0.42}}, "rise_of_the_top_from_the_clean_face_eV": {"rev-vdW-DF2": 0.57, "r²SCAN+rVV10": 0.67, "optB88-vdW": 0.58, "RPBE": 0.66, "range": "0.10 eV, 16% of their mean size (0.10 eV without RPBE)", "signs": "agree"}, "rates": {"about": "By transition-state theory, at kT/h over the highest in free energy of the top and the two sides, with no tunnelling, diffusion or count of equivalent paths. Where two fragments meet, a constant is per site, and is to be multiplied by both coverages. The adsorbate's atoms vibrate harmonically on a rigid slab, with imaginary modes and those under 50 cm⁻¹ raised to that, which understates the entropy of what is loosely bound. They leave out the layer's own vibrations and the entropy of its arrangements.", "°C": [200, 300, 400], "forward": {"rev-vdW-DF2_zero_point_change_to_the_top_eV": -0.06, "rev-vdW-DF2_prefactor_over_the_top_at_300_°C_per_s": "7.1e+12", "log10_rate_constant_per_s": {"rev-vdW-DF2": [5.2, 6.6, 7.6], "r²SCAN+rVV10": [5.3, 6.7, 7.6], "optB88-vdW": [4.6, 6.1, 7.2], "RPBE": [4.9, 6.3, 7.3], "range": [0.7, 0.6, 0.4], "range_without_RPBE": [0.7, 0.6, 0.4]}}, "backward": {"rev-vdW-DF2_zero_point_change_to_the_top_eV": -0.03, "rev-vdW-DF2_prefactor_over_the_top_at_300_°C_per_s": "1.0e+13", "log10_rate_constant_per_s": {"rev-vdW-DF2": [0.8, 3.0, 4.5], "r²SCAN+rVV10": [-0.3, 2.1, 3.7], "optB88-vdW": [0.6, 2.8, 4.4], "RPBE": [1.2, 3.3, 4.8], "range": [1.5, 1.2, 1.1], "range_without_RPBE": [1.1, 0.9, 0.8]}}}, "in_rev-vdW-DF2": {"apart": {"CHC*": "C to 3 Rh; C to 2 Rh", "CH*": "C to 3 Rh", "C*": "C to 3 Rh"}, "along_the_path": {"before": {"eV_against_the_top_on_the_structures_mesh": -0.66, "parting_C1–C2_Å": 1.39, "bonded": "C to 3 Rh (×2)"}, "top": {"eV_against_the_top_on_the_structures_mesh": 0.0, "parting_C1–C2_Å": 1.95, "bonded": "C to 3 Rh (×2)"}, "after": {"eV_against_the_top_on_the_structures_mesh": -0.05, "parting_C1–C2_Å": 2.25, "bonded": "C to 3 Rh (×2)"}}, "at_the_top": {"bonds_to_the_slab_Å": {"C1–Rh(s)": [1.85, 1.95, 1.98], "C2–Rh(s)": [1.93, 2.03, 2.08]}, "own_bonds_Å": {"C2–H3": 1.1}, "bader_charge_e": -0.55, "bader_charges_e": {"C1": -0.35, "C2": -0.29, "H3": 0.09}, "work_function_eV": {"the_layer_alone": 4.45, "with_it": 4.47}, "wavenumbers_cm-1": "214 348 429 453 535 596 777 873 3015", "to_the_nearest_spectators_Å": ["C2–I(l) 3.31", "C2–I(l) 3.94", "C1–I(l) 4.05"], "structure_Å": "C1 0.00 0.00 1.17; C2 0.03 -1.94 1.35; H3 0.06 -2.03 2.45; Rh(s) 1.29 -0.98 0.08; Rh(s) -0.10 1.44 0.02; Rh(s) -1.45 -0.98 0.26; Rh(s) -0.11 -3.35 0.04; I(l) -3.15 -1.88 2.27; I(l) 3.83 -2.52 2.21; I(l) 2.63 2.92 2.17"}}, "doubts": ["Some of these results are doubtful; see the notes after them."], "notes_on_the_results": {"doubts": ["On a rigid slab the saddle has no imaginary mode, so its lowest one is left out of the rates.", "In rev-vdW-DF2 the minimum just after the top is shallow, and lies about 1.12 eV above the products' own states. The way on from there wasn't followed, so the barrier may be too low."]}, "run_times": ["a search for a fragment's layers with the learned potential PET-MAD (74 atoms): 710 s on 16 vCPUs (AMD EPYC).", "anneals by molecular dynamics, and relaxations with a learned potential, and not DFT (68 atoms): 116 s on one shared H100.", "relaxations with a learned potential, and not DFT (68 atoms): 1 s on one shared H100.", "rev-vdW-DF2 relaxation of a slab in our DFT code, 5 runs (68 atoms): 39 to 73 s each on 16 vCPUs (AMD EPYC, Intel Xeon).", "rev-vdW-DF2 single point on a slab in our DFT code, with a search for lower electronic states, 3 runs (68 to 71 atoms): 21 to 375 s each on 16 vCPUs (AMD EPYC).", "a search for a fragment's poses with the learned potential PET-MAD (67 atoms): 129 s on 16 vCPUs (AMD EPYC).", "a search for a step's saddles with the learned potential PET-MAD, 3 runs (67 to 71 atoms): 246 to 793 s each on 16 vCPUs (AMD EPYC, Intel Xeon).", "a search for a fragment's poses among spectators with the learned potential PET-MAD (71 atoms): 196 s on 16 vCPUs (AMD EPYC).", "rev-vdW-DF2 search for a saddle and its ends in our DFT code, with the learned potential PET-MAD choosing the steps (71 atoms): 610 s on 16 vCPUs (AMD EPYC).", "r²SCAN+rVV10 single point on a slab in our DFT code, with a search for lower electronic states, 2 runs (68 to 71 atoms): 128 to 237 s each on 16 vCPUs (AMD EPYC, Intel Xeon).", "optB88-vdW single point on a slab in our DFT code, with a search for lower electronic states, 2 runs (68 to 71 atoms): 70 to 79 s each on 16 vCPUs (AMD EPYC, Intel Xeon).", "RPBE single point on a slab in our DFT code, with a search for lower electronic states, 2 runs (68 to 71 atoms): 33 to 44 s each on 16 vCPUs (AMD EPYC).", "rev-vdW-DF2 force constants of an adsorbate by finite differences in our DFT code (71 atoms): 245 s on 16 vCPUs (AMD EPYC)."]}